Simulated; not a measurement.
{"formula": "Rb3Sr2NpSe6", "space_group": "C2/m", "property": "magnetic ground state among collinear orders", "method": {"name": "r²SCAN+rVV10", "program": "dft", "known_error": "On compounds of Ce, Yb and the actinides in our tests, it told rightly whether a magnet has a net moment or is an antiferromagnet in 29 of 41, and gave moments to 30 of 43 that have no magnetic order."}, "notes": ["The moments are spins alone, and a site's is that within a sphere whose radius is about 0.4 of its atom's shortest bond.", "A label such as Se1 counts that element's sites, in the structure's order.", "The values with spin–orbit coupling rest on a further run, with no atom moved and the spins started along c. All the others leave it out. A small change in an actinide's spin doesn't show that the coupling matters little.", "A partly filled 5f shell has several states in r²SCAN, and a calculation can end in one that is up to 0.1 eV per atom above the lowest, with another gap and another ranking of the magnetic orders.", "The moments on neptunium are the spins alone, without the orbital moment, which opposes the spin and is usually as large or larger. The real moments on neptunium, and their order, may be quite different, or they may vanish.", "r²SCAN puts the filled 5f levels of neptunium too high and the empty ones too low, so the real gap may be much wider than r²SCAN's.", "With spin–orbit coupling a gap in r²SCAN+rVV10 is usually too narrow, so it needn't be nearer the real one than the gap without."], "caution": "Some of these results are doubtful; see the notes after them.", "structure": {"cell": {"a": 7.591, "b": 13.131, "c": 8.284, "beta": 107.79}, "sites": [["Rb", "2a", 0, 0, 0], ["Rb", "4g", 0, 0.3255, 0], ["Sr", "4h", 0, 0.1659, 0.5], ["Np", "2d", 0, 0.5, 0.5], ["Se", "4i", 0.269, 0, 0.7051], ["Se", "8j", 0.2185, 0.3488, 0.7027]], "relaxed_in": "r²SCAN+rVV10", "starting_structure": "a calculated one from the Alexandria database"}, "values": {"magnetic_order": "antiferromagnetic", "kind_of_order_is_decided_in_this_method": true, "net_moment_μB_per_formula_unit": 0.0, "site_moments_μB": {"Np": [2.67, -2.67], "Se1": [0.09, -0.09], "Se2": [0.09, -0.09]}, "with_spin_orbit": {"sizes_of_spin_moments_μB": {"Np": 2.42}}, "without_it_on_the_same_k_points": {"sizes_of_spin_moments_μB": {"Np": 2.66}}}, "ground_state": {"method": "r²SCAN+rVV10", "program": "dft", "energy_above_hull_meV_per_atom": 25}, "notes_on_the_results": {"notes": ["By their coarse meshes of k-points, the list's energies can be several meV off.", "Spins are opposed in 2/3 of the Np–Np pairs at 7.59 Å and in all at 8.28 Å. With its spins parallel, the net moment is 2.00 μB per formula unit, which counts the spin outside the spheres too.", "This is the lowest state found from seven collinear starts. The list's distances and energies, per Np, are from rougher runs with fewer k-points, on the structure relaxed from parallel spins. With the two compared states relaxed and with the full k-points, this state lies 7.1 meV per Np below parallel spins. The list leaves out further states, from −0.4 up.", "The ground state's band edges weren't searched for again with spin–orbit coupling, so its gap with that may be too wide."]}}